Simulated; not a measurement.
{"formula": "BiS", "space_group": "Cm", "property": "relaxed structure and formation energy", "method": {"name": "r²SCAN+rVV10", "program": "dft", "known_error": "On compounds with a large volume per atom in our tests, it missed measured formation enthalpies by 0.06 eV per atom and volumes by 1.7% on average. Its competing phases and elements may have used any of our builds. Put on one zero, their energies agreed within 0.13 meV per atom in nine of ten, but about one magnetic run in fifty ended in another state."}, "notes": ["A learned potential took the relaxation's first steps, and DFT finished it. No distortion of lower symmetry was looked for, except any that an order of spins or orbitals brings, so the crystal may be unstable against one.", "The values with spin–orbit coupling rest on a further run, with no atom moved. All the others leave it out. In our tests on four compounds of Pb, formation energies lay 0.12 eV per atom below measured enthalpies on average without the coupling, and 0.03 below with it.", "The hull is built from a list of measured and predicted phases of these elements, in the same method. Most of those were relaxed by a learned potential and then loosely by DFT, which in a few left the potential's cell as it was.", "Without spin–orbit coupling, which lowers free atoms of Tl, Pb, Bi and Po, the cohesive energy is too high.", "The states at the Fermi level are averaged over about 0.1 eV.", "A label such as Bi1 counts that element's sites, in the structure's order.", "The formation energy is relative to rhombohedral Bi and orthorhombic S₈."], "structure": {"cell": {"a": 7.725, "b": 7.723, "c": 4.178, "beta": 118.34}, "sites": [["Bi", "2a", 0, 0, 0], ["Bi", "2a", 0.412, 0, 0.0382], ["S", "4b", 0.0769, 0.2454, 0.5041]], "relaxed_in": "r²SCAN+rVV10", "before_relaxation": {"source": "a calculated one from the Alexandria database", "space_group": "Cm", "cell": {"a": 8.236, "b": 7.743, "c": 4.218, "beta": 119.96}, "sites": [["Bi", "2a", 0, 0, 0], ["Bi", "2a", 0.3916, 0, 0.0464], ["S", "4b", 0.0693, 0.2444, 0.5181]]}}, "values": {"formation_energy_eV_per_atom": -0.263, "energy_above_hull_meV_per_atom": 116, "cohesive_energy_eV_per_atom": 3.07, "band_gap_eV": 0.0, "states_at_fermi_level_per_eV_per_atom": 0.05, "unenhanced_sommerfeld_coefficient_mJ_per_K2_per_mol_of_atoms": 0.12, "density_g_per_cm3": 7.3, "volume_Å3_per_atom": 27.42, "magnetic_order": "none", "formation_energy_with_spin_orbit_eV_per_atom": -0.187, "band_gap_with_spin_orbit_eV": 0.0, "states_at_fermi_level_with_spin_orbit_per_eV_per_atom": 0.1, "dimensions_of_bonding": 3, "is_polar": true, "nearest_neighbours_Å": {"Bi–S": 2.63}, "neighbours": {"Bi1": "4 S (2 at 2.68 and 2 at 3.07 Å, the nearest two 90° apart) and 1 Bi at 3.11 Å [BiS₄, all to one side, with angles of 76, 90, 93 and 158°; 2 more S at 3.52 Å]", "Bi2": "4 S (2 at 2.63 and 2 at 3.13 Å, the nearest two 97° apart) and 1 Bi at 3.11 Å [BiS₄, all to one side, with angles of 75, 91, 97 and 158°; 2 more S at 3.63 Å]", "S": "4 Bi (2 at 2.63 to 2.68 and 2 at 3.07 to 3.13 Å, the nearest two 96° apart)"}, "lowest_mixture_of_other_formulas": [{"formula": "Bi2S3", "space_group": "Pnma", "share_of_atoms": 0.833, "formation_energy_eV_per_atom": -0.454, "structure_is_from": "the Materials Project"}, {"formula": "Bi", "share_of_atoms": 0.167}], "energy_above_that_mixture_meV_per_atom": 116}, "measured": ["Measured on BiS (phase not stated): density 7.7 g/cm³."], "notes_on_the_results": {"notes": ["Through its 4 S, Bi1 shares edges with 4 Bi, and corners with 4 Bi (Bi–S–Bi 96 to 141°). Through its 4 S, Bi2 shares edges with 2 Bi, and corners with 8 Bi (Bi–S–Bi 96 to 158°).", "Another structure of this formula, one built by analogy with a form of BiSe, in space group P-3m1, lies 75 meV per atom below the crystal. That structure has a formation energy of −0.338 eV per atom and 27.6 Å³ per atom, and is listed with 12 atoms in its primitive cell. On its own mesh of k-points, that structure's gap is zero in r²SCAN+rVV10.", "No moments survive from a start with parallel spins.", "It has no gap, as the valence and conduction bands overlap, by at least 0.34 eV.", "With spin–orbit coupling it has no gap, as the valence and conduction bands overlap by at least 0.49 eV. Without it there is none, as they overlap by at least 0.34 eV. The two overlaps come from different k-points, so a change in them needn't all be the coupling's."]}, "run_times": {"relaxation_and_ground_state": ["The learned potential PET-MAD, first guess at the structure, which DFT may not use (4 atoms): 17 s on 4 vCPUs (Intel Xeon).", "r²SCAN+rVV10 single point, 3 runs (4 atoms): from 9 s (288 k-points, light settings) to 16 s (288 k-points, spin-polarised, light settings) on 4 vCPUs (AMD EPYC), summing to 35 s.", "r²SCAN+rVV10 relaxation (4 atoms, 175 k-points, 10 steps): 21 s on 4 vCPUs (AMD EPYC).", "r²SCAN+rVV10 relaxation, 2 runs (4 atoms): 12 s (360 k-points, 8 steps) and 42 s (2,160 k-points, 7 steps) on 16 vCPUs (AMD EPYC).", "r²SCAN+rVV10 single point with band energies, 2 runs (4 atoms, 490 k-points): 11 s (bands at 534 k-points) and 18 s (bands at 1,925 k-points) on 16 vCPUs (AMD EPYC).", "r²SCAN+rVV10 single point with band energies, 2 runs (4 atoms, 490 k-points): 15 s (bands at 32 k-points) and 16 s (bands at 17 k-points) on 4 vCPUs (AMD EPYC).", "r²SCAN+rVV10 single point with density of states (4 atoms, 1,400 k-points): 16 s on 16 vCPUs (AMD EPYC).", "r²SCAN+rVV10+SOC single point with density of states (4 atoms, 1,400 k-points): 31 s on 16 vCPUs (AMD EPYC).", "r²SCAN+rVV10+SOC single point with band energies (4 atoms, 1,400 k-points, bands at 12 k-points): 31 s on 16 vCPUs (AMD EPYC).", "Together these used 50 vCPU-minutes."]}}